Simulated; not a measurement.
{"material": "amorphous HfSiO₄", "defect": "La in place of Hf", "method": "These results are calculated by density functional theory, in the hybrid HSE06 unless a key names another functional. The film is modelled by 6 periodic cells, with no surface, which were chosen from 8 for a low energy, a wide gap and few dangling bonds. First the learned potential PET-MAD-S 1.6 quenched them from the melt at about 70 K/ps, with springs to keep hot anions from pairing. r²SCAN then aged each by keeping whichever of over 100 local disturbances lowered it, and r²SCAN+rVV10 relaxed it to zero stress. Plain r²SCAN then relaxed its atoms once more. Each site is a random Hf atom of a cell. The film only relaxes about the defect, and isn't melted or annealed with it, so an impurity that was there during growth may be bonded otherwise. Our plane-wave PAW DFT code relaxed each charge at fixed volume and spin, first in r²SCAN (500 eV) from distorted starts and from the neighbouring charges' structures, and then in HSE06 (450 eV) from the best of those, at Γ. Spin–orbit coupling and zero-point motion are left out. Charged cells have Kumagai and Oba's correction, and vertical levels that of Gake et al., both in our own code, with the film's dielectric constants from perturbation theory in r²SCAN, at Γ in one to three of its cells.", "known_error": "In our tests, mostly on vacancies, H and main-group guests in oxides and nitrides, a site's thermodynamic level in HSE06 moved by 0.05 eV in VASP at the same structures (root mean square), by 0.2 in a cell four times as large, and by 0.2 with 60% more starts, which moved a mean of six sites by 0.1. Most hardly moved, and a few by 1 eV or more. Those starts moved HSE06's vertical levels by 0.4 eV, and formation energies in both HSE06 and r²SCAN by 0.2, apart from two sites in Si₃N₄. Where we compared them, HSE06's gaps of such cells lay from about 1.5 eV under measured ones (SiO₂ and AlN) to about 1 over (Nb₂O₅), so whether a level near an edge is in a real film's gap isn't settled.", "check_against_measurements": "In HSE06, eleven vertical levels in amorphous oxides were 0.9 eV from measured absorption, photoemission and detrapping energies (root mean square), which misses our bar of 0.6, though an absorption also has the attraction that these leave out. The error in a change was 1.2 eV, against 2.1 for predicting none. HSE06's thermodynamic levels in two silicate glasses failed against redox potentials in melts: under 80% of pairs were in order, and changes were worse than predicting none. A melt compensates each charge and these cells don't, and the errors follow the defect's charge, by about 1 eV for each unit.", "definitions": "A level is the Fermi level at which two relaxed charges are equal in energy, whatever barrier lies between them. A vertical level keeps the atoms of its first charge, and has no attraction between electron and hole. Each method's edges are its own highest filled and lowest empty levels of the same cell with nothing added. They can be tail states, and they and the film's own traps can lie on the miscoordinated atoms that a fast quench leaves. U is the level at which a charge gains an electron less that at which it loses one. It is given only at sites where every carrier is on or beside the defect, and the spin on the La changes in both steps with no bond between anions made or broken, so its mean needn't be the difference of the mean levels. A carrier counts as spread if under about half of it lies in a sphere of 15 atoms' volume. So small a cell can't hold a shallow, hydrogen-like state. A state with no unpaired electron is spin-restricted. Each method has its own state of each charge, which is the lowest that it found, except that one with a spread carrier has to be 0.7 eV lower to count, and one with a carrier trapped elsewhere 0.5 eV. Charges that weren't tried can be lower, as the film itself can trap further carriers. A bond is any contact within 0.45 Å of the covalent radii's sum that no third atom bridges at over 80°. Formation energies have the Fermi level at the method's own valence edge, and exchange atoms with double hcp La and hcp Hf. They leave out what the glass itself gained, where undoing the defect shows a gain. If the La held all the change, its formal valence would be the charge plus 4. An atom's spin or share is that in its Voronoi cell.", "charges_tried": ["0", "−1"], "site": "5 of 6", "place_angstrom": [11.33, 5.19, 5.19], "bonds_of_the_Hf_that_was_there_in_r2scan": "O at 1.95, O at 1.97, O at 1.97, O at 2.13, O at 2.21 Å", "the_host_cells_atoms_by_number_of_bonds_in_r2scan": {"Hf": {"5": 5, "6": 9, "7": 4}, "O": {"2": 40, "3": 29, "4": 3}, "Si": {"4": 18}}, "structure_before_relaxing_made_from_the_r2scan_host": {"lattice_angstrom": [[11.917, 0.089, -0.048], [0.1, 10.959, -0.023], [-0.044, -0.022, 11.707]], "positions_angstrom": {"Hf1": [8.77, 1.28, 11.3], "Hf2": [3.52, 7.93, 1.06], "Hf3": [5.63, 10.28, 0.23], "Hf4": [7.26, 10.35, 9.0], "Hf5": [11.68, 1.98, 4.82], "Hf6": [3.83, 9.63, 4.35], "Hf7": [6.43, 8.06, 6.2], "Hf8": [4.87, 8.41, 9.19], "Hf9": [7.52, 6.52, 8.94], "Hf10": [10.15, 3.34, 2.2], "Hf11": [7.11, 8.44, 2.9], "Hf12": [7.24, 3.29, 9.19], "Hf13": [0.29, 3.2, 10.49], "Hf14": [1.76, 10.79, 9.39], "Hf15": [8.92, 8.49, 11.28], "Hf16": [0.06, 0.48, 0.44], "Hf17": [10.35, 4.05, 7.98], "O18": [3.36, 3.97, 8.41], "O19": [3.06, 6.53, 9.05], "O20": [10.43, 0.71, 10.25], "O21": [10.52, 1.32, 3.08], "O22": [12.01, 10.23, 8.63], "O23": [5.75, 6.94, 8.07], "O24": [9.33, 9.65, 9.22], "O25": [10.73, 4.71, 10.14], "O26": [1.11, 6.04, 4.98], "O27": [8.04, 8.33, 4.79], "O28": [8.25, 10.84, 2.82], "O29": [1.53, 7.56, 7.08], "O30": [10.36, 8.79, 5.96], "O31": [9.82, 6.41, 4.9], "O32": [5.85, 2.89, 10.71], "O33": [8.52, 4.91, 8.46], "O34": [10.9, 3.3, 6.06], "O35": [6.68, 6.6, 2.67], "O36": [0.69, 7.6, 9.62], "O37": [2.1, 0.93, 7.92], "O38": [6.04, 6.36, 5.38], "O39": [10.88, 8.17, 11.49], "O40": [10.05, 0.55, 7.5], "O41": [5.52, 9.01, 1.8], "O42": [1.62, 1.9, 5.44], "O43": [7.21, 8.32, 9.88], "O44": [6.12, 0.85, 1.35], "O45": [4.07, 4.96, 10.86], "O46": [11.17, 2.48, 0.46], "O47": [8.79, 6.39, 10.75], "O48": [5.72, 9.12, 4.58], "O49": [7.51, 0.25, 7.24], "O50": [1.34, 0.48, 1.91], "O51": [11.59, 3.72, 3.56], "O52": [8.39, 8.41, 1.4], "O53": [8.7, 1.75, 5.4], "O54": [8.72, 2.66, 7.79], "O55": [5.89, 9.38, 7.68], "O56": [8.45, 2.06, 1.49], "O57": [3.17, 10.62, 5.87], "O58": [5.26, 4.59, 3.55], "O59": [1.71, 7.49, 0.34], "O60": [3.64, 10.64, 0.53], "O61": [10.53, 9.63, 3.43], "O62": [11.61, 11.06, 5.31], "O63": [3.98, 2.03, 6.62], "O64": [7.8, 10.4, 11.31], "O65": [11.17, 5.58, 7.12], "O66": [5.84, 3.29, 7.88], "O67": [8.3, 7.44, 7.07], "O68": [1.64, 4.57, 10.28], "O69": [4.63, 8.21, 11.17], "O70": [11.74, 2.81, 8.69], "O71": [3.7, 0.37, 3.22], "O72": [0.91, 9.76, 11.18], "O73": [3.19, 7.84, 5.03], "O74": [5.96, 4.7, 0.99], "O75": [5.39, 10.35, 9.91], "O76": [4.39, 4.5, 6.05], "O77": [10.21, 10.81, 1.0], "O78": [7.63, 1.3, 9.68], "O79": [8.87, 3.71, 3.67], "O80": [2.84, 9.01, 8.9], "O81": [6.82, 2.05, 3.62], "O82": [2.78, 9.19, 2.49], "O83": [6.51, 5.19, 10.09], "O84": [8.66, 3.46, 10.85], "O85": [9.91, 4.9, 1.0], "O86": [6.94, 3.88, 5.46], "O87": [0.75, 8.63, 4.77], "O88": [1.23, 1.33, 10.74], "O89": [4.13, 6.35, 1.94], "Si90": [8.7, 1.27, 6.96], "Si91": [7.29, 1.24, 2.34], "Si92": [7.84, 2.89, 4.58], "Si93": [0.51, 8.15, 11.15], "Si94": [2.66, 1.13, 6.41], "Si95": [5.55, 4.38, 11.16], "Si96": [5.65, 4.84, 5.11], "Si97": [10.5, 10.73, 8.84], "Si98": [9.23, 7.66, 5.71], "Si99": [9.9, 10.86, 2.62], "Si100": [9.46, 4.92, 11.15], "Si101": [11.31, 9.56, 4.89], "Si102": [1.93, 7.63, 8.61], "Si103": [4.38, 3.44, 7.26], "Si104": [5.5, 5.56, 2.29], "Si105": [2.92, 10.8, 1.99], "Si106": [3.04, 4.97, 9.63], "Si107": [1.69, 7.47, 5.45], "La108": [11.33, 5.19, 5.19]}}, "gap_in_hse06_ev": 5.92, "gap_in_r2scan_ev": 4.71, "levels": [{"charges": "0/−1", "above_valence_edge_in_hse06_ev": 2.01, "below_conduction_edge_in_hse06_ev": 3.91, "above_valence_edge_in_r2scan_ev": 1.2, "notes_on_hse06": ["Here the spin changes on the atoms beside the La, and hardly on the La itself."]}], "vertical_levels": [{"from_charge": "0", "to_charge": "−1", "above_valence_edge_in_hse06_ev": 4.1, "below_conduction_edge_in_hse06_ev": 1.82}, {"from_charge": "−1", "to_charge": "0", "above_valence_edge_in_hse06_ev": 0.21, "below_conduction_edge_in_hse06_ev": 5.71}], "states_in_hse06": [{"charge": "0", "unpaired_electrons": 1, "carriers": "on or beside the defect", "lowest_of_the_charges_tried_at_fermi_levels": "below 2.01 eV", "formation_energy_in_r2scan_ev": 2.42, "bonds_of_the_added_La": "O at 2.14, O at 2.37, O at 2.44, O at 2.48, O at 2.50 Å", "atoms_with_most_spin": [{"atom": "O65", "spin": 0.87, "from_the_added_atom_angstrom": 2.5, "bonds": "Hf at 2.06, La at 2.48 Å"}, {"atom": "O31", "spin": 0.13, "from_the_added_atom_angstrom": 2.4, "bonds": "Si at 1.61, Hf at 2.35, La at 2.44 Å"}], "other_minima": [{"uncorrected_energy_over_this_in_hse06_ev": 0.14, "unpaired_electrons": 1}], "unpaired_electrons_tried_in_either_method": [1], "starts": {"HSE06": 3, "r²SCAN": 10}, "largest_force_ev_per_angstrom": 0.018, "relaxed_positions_of_atoms_that_moved_over_0.15_angstrom": {"Hf5": [11.74, 1.83, 4.71], "Hf6": [4.07, 9.78, 4.25], "Hf9": [7.52, 6.56, 9.12], "Hf10": [10.07, 3.18, 2.19], "Hf13": [0.09, 3.32, 10.42], "Hf17": [10.14, 4.23, 7.39], "O21": [10.48, 1.14, 3.08], "O25": [10.96, 5.0, 10.85], "O26": [1.81, 5.95, 5.02], "O27": [8.13, 7.94, 4.86], "O29": [1.71, 7.65, 7.08], "O30": [10.38, 8.63, 5.96], "O31": [9.76, 5.99, 5.88], "O34": [10.94, 3.24, 5.81], "O41": [5.46, 9.02, 2.01], "O46": [10.94, 2.37, 0.37], "O47": [8.77, 6.45, 10.89], "O48": [5.95, 9.2, 4.67], "O51": [11.74, 3.38, 3.26], "O54": [8.6, 2.75, 7.6], "O57": [3.33, 10.71, 5.77], "O61": [10.5, 9.45, 3.43], "O62": [11.76, 10.84, 5.22], "O65": [11.65, 5.61, 7.11], "O67": [8.23, 7.62, 7.31], "O70": [11.25, 3.26, 8.65], "O71": [3.72, 0.49, 3.12], "O73": [3.35, 8.1, 5.04], "O78": [7.77, 1.36, 9.61], "O85": [9.61, 4.89, 1.3], "O87": [0.65, 8.22, 4.73], "O88": [1.08, 1.38, 10.6], "Si98": [9.22, 7.5, 5.99], "Si99": [9.89, 10.7, 2.6], "Si100": [9.46, 5.02, 11.4], "Si101": [11.34, 9.36, 4.86], "Si107": [1.95, 7.47, 5.46], "La108": [11.75, 5.3, 4.64]}}, {"charge": "−1", "unpaired_electrons": 0, "lowest_of_the_charges_tried_at_fermi_levels": "above 2.01 eV", "formation_energy_in_r2scan_ev": 3.62, "correction_included_in_hse06_ev": 0.19, "bonds_of_the_added_La": "O at 2.22, O at 2.24, O at 2.26, O at 2.49, O at 2.49 Å", "unpaired_electrons_tried_in_either_method": [0], "starts": {"HSE06": 1, "r²SCAN": 8}, "largest_force_ev_per_angstrom": 0.028, "relaxed_positions_of_atoms_that_moved_over_0.15_angstrom": {"Hf6": [3.91, 9.82, 4.34], "O26": [1.72, 5.98, 5.04], "O27": [8.0, 8.47, 4.86], "O31": [9.65, 6.49, 4.9], "O46": [11.04, 2.38, 0.37], "O51": [11.7, 3.42, 3.34], "O57": [3.22, 10.79, 5.84], "O62": [11.79, 10.93, 5.2], "O71": [3.68, 0.51, 3.14], "O73": [3.3, 8.12, 5.16], "O87": [0.66, 8.34, 4.75], "Si107": [1.87, 7.48, 5.49], "La108": [11.55, 5.31, 4.96]}}]}